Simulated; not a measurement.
{"series": "dissociative adsorption, as the reaction changes (crystal: GaN; face: (10-10); cover of the other sites: none; strain: strained by −3.0% in its plane; at two bonded surface atoms (bare Ga and bare N))", "what_changes": "the reaction", "about": "These values are gathered from the members' own records, and the series may have further members that aren't given here. A pair of members is compared in the methods that have both. The methods disagree on it if two put it in opposite orders, each by more than any stated margin, and it's otherwise too close to tell if one is within that margin. Signs are counted likewise. A percentage is null where the mean size is within the margin. Agreement between methods doesn't show that they're right.", "quantities": [{"quantity": "the adsorption energy, in eV", "methods_and_checks": ["Plane-wave PAW DFT on slabs in the DFT code, with no zero-point terms. A learned potential proposed the structures, r²SCAN+rVV10 converged them, and any other method is a single point on those. This sort of step missed our check against measurements. Against 3 measured activation energies of hydrides' and HCl's sticking on Si(001) and Ge(001), with zero-point terms added and the lowest of our mechanisms for each, r²SCAN+rVV10 was off by 0.33 eV on average (98% of their mean size), and too low in each. On the same structures the error was 0.26 eV (77%) in HSE06-D3(BJ), 0.21 eV (62%) in rev-vdW-DF2, 0.19 eV (57%) in RPBE. An apparent activation energy of sticking is only a rough measure of the saddle's energy from the gas. RPBE has no dispersion term, so can put a state that dispersion binds, as it does a large adsorbed molecule, far too high. The methods' agreement is therefore also counted without it."], "members": [{"member": "Ga(CH₃)₃(g) → Ga(CH₃)₂* + CH₃*", "r²SCAN+rVV10": -1.84, "HSE06-D3(BJ)": -1.98, "rev-vdW-DF2": -1.5, "RPBE": -0.24, "ωB97M-V": -1.91}, {"member": "NH₃(g) → NH₂* + H*", "r²SCAN+rVV10": -1.76, "HSE06-D3(BJ)": -1.75, "rev-vdW-DF2": -1.6, "RPBE": -1.11, "ωB97M-V": -1.72}], "agreement": {"margin": 0.03, "all methods but RPBE": {"on_each_member's_sign": {"agree": 2, "disagree": 0}, "on_each_pair's_order": {"agree": 0, "disagree": 1}}, "all methods": {"on_each_member's_sign": {"agree": 2, "disagree": 0}, "on_each_pair's_order": {"agree": 0, "disagree": 1}}, "HSE06-D3(BJ) against r²SCAN+rVV10": {"on_each_member's_sign": {"agree": 2, "disagree": 0}, "on_each_pair's_order": {"agree": 1, "disagree": 0}, "mean_difference": -0.065, "mean_absolute_difference_as_percent_of_the_mean_size": 4.2, "mean_absolute_difference_in_changes_between_members_as_percent_of_their_mean_size": 187.5}, "rev-vdW-DF2 against r²SCAN+rVV10": {"on_each_member's_sign": {"agree": 2, "disagree": 0}, "on_each_pair's_order": {"agree": 0, "disagree": 1}, "mean_difference": 0.25, "mean_absolute_difference_as_percent_of_the_mean_size": 13.9, "mean_absolute_difference_in_changes_between_members_as_percent_of_their_mean_size": 225.0}, "ωB97M-V against r²SCAN+rVV10": {"on_each_member's_sign": {"agree": 2, "disagree": 0}, "on_each_pair's_order": {"agree": 1, "disagree": 0}, "mean_difference": -0.015, "mean_absolute_difference_as_percent_of_the_mean_size": 3.1, "mean_absolute_difference_in_changes_between_members_as_percent_of_their_mean_size": 137.5}, "RPBE against r²SCAN+rVV10": {"on_each_member's_sign": {"agree": 2, "disagree": 0}, "on_each_pair's_order": {"agree": 0, "disagree": 1}, "mean_difference": 1.12, "mean_absolute_difference_as_percent_of_the_mean_size": 62.5, "mean_absolute_difference_in_changes_between_members_as_percent_of_their_mean_size": 1187.5}}}, {"quantity": "the reaction energy, in eV", "methods_and_checks": ["Plane-wave PAW DFT on slabs in the DFT code, with no zero-point terms. A learned potential proposed the structures, r²SCAN+rVV10 converged them, and any other method is a single point on those. This sort of step missed our check against measurements. Against 3 measured activation energies of hydrides' and HCl's sticking on Si(001) and Ge(001), with zero-point terms added and the lowest of our mechanisms for each, r²SCAN+rVV10 was off by 0.33 eV on average (98% of their mean size), and too low in each. On the same structures the error was 0.26 eV (77%) in HSE06-D3(BJ), 0.21 eV (62%) in rev-vdW-DF2, 0.19 eV (57%) in RPBE. An apparent activation energy of sticking is only a rough measure of the saddle's energy from the gas. RPBE has no dispersion term, so can put a state that dispersion binds, as it does a large adsorbed molecule, far too high. The methods' agreement is therefore also counted without it."], "members": [{"member": "Ga(CH₃)₃(g) → Ga(CH₃)₂* + CH₃*", "r²SCAN+rVV10": -2.69, "HSE06-D3(BJ)": -2.84, "rev-vdW-DF2": -2.37, "RPBE": -1.22, "ωB97M-V": -2.8}, {"member": "NH₃(g) → NH₂* + H*", "r²SCAN+rVV10": -2.53, "HSE06-D3(BJ)": -2.52, "rev-vdW-DF2": -2.33, "RPBE": -1.84, "ωB97M-V": -2.57}], "agreement": {"margin": 0.03, "all methods but RPBE": {"on_each_member's_sign": {"agree": 2, "disagree": 0}, "on_each_pair's_order": {"agree": 1, "disagree": 0}}, "all methods": {"on_each_member's_sign": {"agree": 2, "disagree": 0}, "on_each_pair's_order": {"agree": 0, "disagree": 1}}, "HSE06-D3(BJ) against r²SCAN+rVV10": {"on_each_member's_sign": {"agree": 2, "disagree": 0}, "on_each_pair's_order": {"agree": 1, "disagree": 0}, "mean_difference": -0.07, "mean_absolute_difference_as_percent_of_the_mean_size": 3.1, "mean_absolute_difference_in_changes_between_members_as_percent_of_their_mean_size": 100.0}, "rev-vdW-DF2 against r²SCAN+rVV10": {"on_each_member's_sign": {"agree": 2, "disagree": 0}, "on_each_pair's_order": {"agree": 1, "disagree": 0}, "mean_difference": 0.26, "mean_absolute_difference_as_percent_of_the_mean_size": 10.0, "mean_absolute_difference_in_changes_between_members_as_percent_of_their_mean_size": 75.0}, "ωB97M-V against r²SCAN+rVV10": {"on_each_member's_sign": {"agree": 2, "disagree": 0}, "on_each_pair's_order": {"agree": 1, "disagree": 0}, "mean_difference": -0.075, "mean_absolute_difference_as_percent_of_the_mean_size": 2.9, "mean_absolute_difference_in_changes_between_members_as_percent_of_their_mean_size": 43.7}, "RPBE against r²SCAN+rVV10": {"on_each_member's_sign": {"agree": 2, "disagree": 0}, "on_each_pair's_order": {"agree": 0, "disagree": 1}, "mean_difference": 1.08, "mean_absolute_difference_as_percent_of_the_mean_size": 41.4, "mean_absolute_difference_in_changes_between_members_as_percent_of_their_mean_size": 487.5}}}]}